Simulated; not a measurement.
{"formula": "Fe3RhPt4", "space_group": "Pmma", "property": "orbital make-up of the electronic states", "method": {"name": "r²SCAN, with Löwdin's projections of the states", "program": "our DFT code", "known_error": "In our tests on 61 crystals, our DFT code and VASP agreed within 0.05 eV on a centre and 1 point on a share nine times in ten, but another choice of orbitals often changes a share by 10 to 60% of itself, and typically moves a centre by 0.1 eV, or by 0.3 for an early metal's d and 0.7 for a metal's p."}, "notes": ["Our DFT code projects the states on free atoms' orbitals, made orthogonal by Löwdin's method, and our own script averages over energy, so counts and shares are approximate.", "A shell's centre is the mean energy of the middle 80% of its filled states, over all its element's atoms, and its marks are the means around their 10% and 90% points. Its count includes its share of the bonds, so a formally empty shell has one too.", "Energies are from the Fermi level, and states are counted down to −12 eV. A shell may have gaps between its marks, so its centre is a mean and needn't be a level. Weight in a distant band can pull a mark far out, and the centre too.", "Densities of states are of both spins, and are converged to about 5%, except beside narrow peaks and in dips. Those at the Fermi level are averaged over about 0.1 eV, so beside a steep edge they take in its tail.", "The rest of the states lies in shells that aren't named, such as most elements' outer s, or in no orbital, as between the atoms. Most metals' empty p shells aren't projected on, so their neighbours' counts and shares take in part of that weight.", "These states are calculated without spin–orbit coupling, which would split Pt 5d.", "The remaining notes are on the crystal's structure and ground state.", "r²SCAN puts the magnetic metals Cr, Fe and Co too low in energy beside many of their compounds, so one that has been made can seem unstable, most of all where that element is among its competing phases.", "r²SCAN can give a metal moments that are too large, or that the real one lacks, and can choose the wrong order."], "structure": {"cell": {"a": 8.839, "b": 5.429, "c": 4.7}, "sites": [["Fe", "2a", 0, 0, 0], ["Fe", "2e", 0.25, 0, 0.3297], ["Fe", "2f", 0.25, 0.5, 0.3257], ["Rh", "2b", 0, 0.5, 0], ["Pt", "4h", 0, 0.2479, 0.5], ["Pt", "4k", 0.25, 0.2512, 0.8393]], "relaxed_in": "r²SCAN", "starting_structure": "a calculated one from the Alexandria database"}, "values": {"filled_shells": {"Fe 3d": {"electrons_per_atom": 6.5, "centre_eV": -3.38, "lower_mark_eV": -5.6, "upper_mark_eV": -0.8}, "Rh 4d": {"electrons_per_atom": 8.3, "centre_eV": -2.85, "lower_mark_eV": -5.8, "upper_mark_eV": -0.7}, "Pt 5d": {"electrons_per_atom": 9.0, "centre_eV": -3.75, "lower_mark_eV": -6.1, "upper_mark_eV": -1.2}}, "states_at_the_fermi_level_per_eV_per_atom": 0.61, "mean_states_per_eV_per_atom_in_ranges_from_the_fermi_level": {"−1.5 to 0 eV": 1.01, "−0.3 to 0 eV": 0.72, "0 to 0.3 eV": 0.57, "0 to 1.5 eV": 0.82}, "shares_at_the_fermi_level_percent": {"Pt 5d": 33, "Fe 3d": 30, "Rh 4d": 22, "the rest": 15}, "states_at_the_fermi_level_per_eV_per_atom_of_its_element": {"Fe 3d": 0.48, "Rh 4d": 1.1, "Pt 5d": 0.4}}, "ground_state": {"method": "r²SCAN", "program": "our DFT code", "energy_above_hull_meV_per_atom": 28, "magnetic_order": "ferromagnetic"}, "notes_on_the_results": {"notes": ["Within 1.5 eV of the Fermi level the density of states, per eV and atom and averaged over about 0.1 eV, is highest (1.48) at −1.25 eV. Within 1.5 eV of the Fermi level it is lowest (0.46) at +0.30 eV."]}, "run_times": {"this_property": ["Our DFT code, r²SCAN single point with density of states (16 atoms, 224 k-points, 1,344-point k-mesh for the density of states, spin-polarised): 2.6 min on 16 vCPUs (AMD EPYC)."]}}